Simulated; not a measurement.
{"formula": "SrCo4Si6", "space_group": "I-42m", "property": "Bader charges", "method": {"name": "r²SCAN, with Bader's analysis of the density", "program": "our DFT code", "known_error": "In our tests on over 100 crystals, our DFT code's and VASP's mean charges of an element differed by 0.01 e in the median, and by about 0.3 e at most, in perchlorates, where our DFT code's match a calculation with all the electrons."}, "notes": ["Sites are numbered by element in the order of the structure's list, and are given only where an element's atoms differ by 0.05 e or more.", "A Bader charge is not an oxidation state: in a salt it's usually smaller, and in an alloy it also counts how the atoms share the space.", "Our own script averages the atoms' charges, and gives any maximum of the density on a bond between two like atoms of a non-metal or metalloid to those atoms.", "Electrons between the atoms, as in an electride, count as an atom's unless the density has a maximum there.", "The remaining notes are on the crystal's structure and ground state.", "r²SCAN puts the magnetic metals Cr, Fe and Co too low in energy beside many of their compounds, so one that has been made can seem unstable, most of all where that element is among its competing phases."], "values": {"mean_charges_e": {"Sr": 1.26, "Co": -0.67, "Si": 0.24}, "charges_of_unlike_sites_e": {"Si1": 0.11, "Si2": 0.3}, "mean_basin_volumes_Å3": {"Sr": 14.9, "Co": 12.9, "Si": 14.6}}, "structure": {"cell": {"a": 6.115, "c": 8.249}, "sites": [["Sr", "2a", 0, 0, 0], ["Co", "8i", 0.1661, 0.1661, 0.4088], ["Si", "4c", 0, 0.5, 0], ["Si", "8i", 0.1845, 0.1845, 0.6913]], "relaxed_in": "r²SCAN", "starting_structure": "a calculated one from the Alexandria database"}, "ground_state": {"method": "r²SCAN", "program": "our DFT code", "energy_above_hull_meV_per_atom": 163, "magnetic_order": "none"}, "run_times": {"this_property": ["Our DFT code, r²SCAN single point with Bader charges (11 atoms, 600 k-points): 57 s on 4 vCPUs (Intel Xeon)."]}}